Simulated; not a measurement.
{"formula": "SrNiRuO6", "space_group": "C2", "property": "phonon spectrum", "method": {"name": "harmonic phonons by finite displacements in r²SCAN+U", "program": "Our DFT code for the forces and phonopy 4.13 for the interpolation, with our own scripts for the force constants and sums", "known_error": "In our tests of r²SCAN, 11 of 136 crystals with a measured structure had an imaginary mode, and in 7 crystals whose lowest mode was at 20i to 73i cm⁻¹, VASP's lay within 9 cm⁻¹ of it."}, "notes": ["The force constants are from frozen waves at 6 distinct wavevectors, on a superlattice that is at least 9 Å across. The softest waves were calculated again with more k-points.", "The zone's boundary is listed only where a wave doubles the cell.", "The dispersion's lines are in the reciprocal axes of the conventional cell, and run from Γ up to the wave that doubles the primitive cell. A point with * is interpolated, which is least sure for the lowest branches, and can make a real mode imaginary. On a superlattice under 10 Å across, a low mode with * can be off by half or more, as one was in our test of HfVGe. Without the LO–TO splitting, its longitudinal modes may be too low at ζ = 0, and any interpolated point is less sure.", "A negative frequency is an imaginary one.", "Wavevectors q are in the reciprocal axes of the conventional cell. After ≡ comes the shortest equivalent one.", "The remaining notes are on the crystal's structure and ground state.", "r²SCAN+U can choose the wrong magnetic order, or give one to a crystal that really has none."], "caution": "Some of these results are doubtful; see the notes after them.", "structure": {"cell": {"a": 4.941, "b": 8.76, "c": 5.373, "beta": 91.28}, "sites": [["Sr", "2a", 0, 0, 0], ["Ni", "2b", 0, 0.3349, 0.5], ["Ru", "2b", 0, 0.6626, 0.5], ["O", "4c", 0.1197, 0.4965, 0.3062], ["O", "4c", 0.1898, 0.8134, 0.3028], ["O", "4c", 0.1877, 0.1983, 0.3045]], "relaxed_in": "r²SCAN+U (U = 2.4 eV on Ni)", "starting_structure": "a calculated one from the Alexandria database"}, "values": {"has_imaginary_modes": true, "most_imaginary_frequency_cm-1": -35, "most_imaginary_at": "q = (1, 0, 0) ≡ (0, 1, 0)", "highest_frequency_cm-1": 710, "optical_frequencies_at_gamma_cm-1": [118, 123, 125, 203, 210, 211, 238, 271, 293, 319, 353, 360, 474, 493, 512, 523, 535, 550, 560, 610, 618, 640, 644, 710], "frequencies_at_zone_boundary_cm-1": {"q = (1, 0, 0) ≡ (0, 1, 0)": [-35, 70, 100, 113, 133, 137, 177, 215, 220, 251, 265, 274, 278, 354, 367, 485, 516, 528, 531, 537, 580, 586, 600, 606, 638, 650, 697], "q = (1, 0, 1/2) ≡ (0, 1, 1/2)": [-23, 81, 105, 121, 130, 135, 191, 203, 216, 249, 260, 271, 278, 358, 375, 490, 512, 523, 538, 544, 574, 590, 604, 613, 641, 655, 669], "q = (1/2, 1/2, 1/2)": [34, 80, 108, 113, 133, 158, 201, 212, 232, 242, 267, 286, 291, 346, 375, 489, 508, 522, 546, 558, 572, 592, 599, 605, 636, 647, 668], "q = (1/2, 1/2, 0)": [51, 79, 102, 122, 139, 148, 195, 220, 236, 242, 270, 290, 291, 344, 368, 492, 505, 525, 538, 556, 559, 586, 598, 602, 644, 653, 687], "q = (0, 0, 1/2)": [65, 67, 98, 102, 107, 155, 198, 204, 217, 232, 282, 285, 322, 358, 367, 489, 507, 514, 528, 535, 550, 560, 599, 626, 629, 666, 684]}, "dispersion_cm-1": {"(ζ, 0, 0)": {"ζ = 0": [0, 0, 0, 118, 123, 125, 203, 210, 211, 238, 271, 293, 319, 353, 360, 474, 493, 512, 523, 535, 551, 560, 610, 618, 640, 644, 710], "ζ = 1/2*": [71, 89, 108, 120, 135, 154, 191, 208, 236, 243, 268, 284, 302, 348, 364, 484, 508, 530, 543, 550, 555, 590, 592, 606, 638, 667, 681], "ζ = 1": [-35, 70, 100, 113, 133, 137, 177, 215, 220, 251, 265, 274, 278, 354, 367, 485, 516, 528, 531, 537, 580, 586, 600, 606, 638, 650, 697]}, "(0, ζ, 0)": {"ζ = 0": [0, 0, 0, 118, 123, 125, 203, 210, 211, 238, 271, 293, 319, 353, 360, 474, 493, 512, 523, 535, 551, 560, 610, 618, 640, 644, 710], "ζ = 1/2*": [14, 63, 92, 105, 124, 145, 180, 197, 220, 244, 269, 269, 315, 351, 365, 486, 511, 512, 522, 539, 561, 568, 612, 614, 641, 642, 705], "ζ = 1": [-35, 70, 100, 113, 133, 137, 177, 215, 220, 251, 265, 274, 278, 354, 367, 485, 516, 528, 531, 537, 580, 586, 600, 606, 638, 650, 697]}, "(0, 0, ζ)": {"ζ = 0": [0, 0, 0, 118, 123, 125, 203, 210, 211, 238, 271, 293, 319, 353, 360, 474, 493, 512, 523, 535, 551, 560, 610, 618, 640, 644, 710], "ζ = 1/24*": [-5, 12, 13, 118, 123, 125, 203, 210, 211, 238, 271, 293, 319, 354, 360, 474, 493, 512, 523, 535, 551, 560, 609, 620, 640, 644, 710], "ζ = 1/4*": [38, 46, 73, 112, 115, 140, 202, 207, 214, 235, 274, 292, 320, 356, 364, 481, 500, 513, 526, 535, 550, 560, 601, 629, 634, 647, 701], "ζ = 1/2": [65, 67, 98, 102, 107, 155, 198, 204, 217, 232, 282, 285, 322, 358, 367, 489, 507, 514, 528, 535, 550, 560, 599, 626, 629, 666, 684]}}, "density_of_states": {"bin_width_cm-1": 40, "percent_of_modes": [1, 5, 8, 7, 5, 9, 8, 5, 4, 4, 0, 0, 8, 12, 6, 10, 6, 2], "percent_imaginary": 0.1}, "mean_frequency_cm-1": null, "zero_point_energy_meV_per_atom": null, "vibrational_entropy_J_per_K_mol_atoms": null, "isochoric_heat_capacity_J_per_K_mol_atoms": null}, "ground_state": {"method": "r²SCAN+U", "program": "our DFT code", "energy_above_hull_meV_per_atom": 74, "magnetic_order": "ferromagnetic", "kind_of_order_is_decided_in_this_method": false}, "notes_on_the_results": {"notes": ["With so small a gap the electrons are smeared by 0.15 eV, as a metal's are, which can put some of them across it.", "The band gap in r²SCAN+U is too small for Born charges, so the LO–TO splitting is left out near Γ, and the top of each band of modes may be too low. So may the highest frequency, and any gap between the bands may be too wide or not be real.", "There are imaginary modes at 2 of the 6 wavevectors that were calculated. The lowest calculated mode is 35i cm⁻¹ at the zone-boundary point q = (1, 0, 0) ≡ (0, 1, 0). It has 55% of its kinetic energy on Ru, 19% on O, 15% on Ni and 11% on Sr, and moves the atoms mostly along a. Ru moves furthest. So the crystal would distort at 0 K, unless zero-point motion prevents it. Heat can make such a structure stable, which harmonic phonons can't show.", "The sums over the modes don't count as values, since they need every mode to be real. With every imaginary mode taken as a real one of the same size, the sums over the zone give a mean frequency of 370 cm⁻¹, a zero-point energy of 68.8 meV per atom, and at 298 K an entropy of 19.5 and a heat capacity of 18.7 J/(K·mol of atoms). The lowest gap in the spectrum runs from 322 to 344 cm⁻¹.", "The forces are those of its calculated ferromagnetic order at 0 K.", "The remaining notes are on the crystal's structure and ground state.", "The magnetic order is undecided, since the lowest states are too close to rank with confidence.", "The crystal has moments on Ru, which has no U, and in our tests on such compounds so narrow a gap in r²SCAN+U was typically a seventh of HSE06's.", "The ground state leaves out spin–orbit coupling, which is strong on Ru, and can change or remove the moments, and with them the order and any gap."]}, "run_times": {"this_property": ["Our DFT code, r²SCAN+U single point, 189 runs (spin-polarised): from 21 s (9 atoms, 576 k-points) to 2.9 min (18 atoms, 640 k-points) on 16 vCPUs (AMD EPYC), summing to 4.3 h.", "phonopy, phonon spectrum and thermal properties from given force constants (9 atoms): 2 s on 4 vCPUs (AMD EPYC).", "phonopy, phonon density of states from given force constants (9 atoms): 2 s on 4 vCPUs (AMD EPYC).", "phonopy, phonon dispersion from given force constants (9 atoms): 2 s on 4 vCPUs (AMD EPYC).", "Together these used 68 vCPU-hours."]}}